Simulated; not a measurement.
{"formula": "Li3NbO4", "space_group": "I-43m", "property": "point defect", "of": {"defect": "Co on Li's site"}, "method": {"name": "HSE06 supercell at one k-point, with the atoms relaxed from where r²SCAN left them after a search in PBEsol, and corrected for its size, with r²SCAN's changes of energy in a larger supercell of 256 atoms", "program": "VASP 6.6.1, with our DFT code for the band gap and the permittivities, and pydefect 0.10.1 for the correction", "known_error": "Twelve levels of V to Ni in five semiconductors, none an oxide or halide, lay 0.2 eV too near the valence band on average and up to 0.75; those tests had no larger supercell and no relaxation in the hybrid."}, "notes": ["The remaining notes are on the crystal's structure and ground state.", "In a wide-gap oxide of Ti, V, Nb, Ta, Mo or W, the gap in r²SCAN is typically 0 to 15% below the measured edge of absorption, by our tests."], "caution": "Some of these results are doubtful; see the notes after them.", "values": {"stable_charges": null, "transition_levels": null}, "structure": {"cell": {"a": 8.397}, "sites": [["Li", "24g", 0.1211, 0.1211, 0.3937], ["Nb", "8c", 0.3594, 0.3594, 0.3594], ["O", "8c", 0.1134, 0.1134, 0.1134], ["O", "24g", 0.123, 0.123, 0.6372]], "relaxed_in": "r²SCAN", "starting_structure": "a measured one from the Crystallography Open Database"}, "ground_state": {"method": "r²SCAN", "program": "our DFT code", "energy_above_hull_meV_per_atom": 0, "magnetic_order": "none"}, "notes_on_the_results": {"notes": ["Charges from +4 to 0 were calculated, in a supercell of 128 atoms whose images lie 11.9 Å apart. There, at one mean-value k-point, away from Γ, VASP relaxed 42 defect structures with PBEsol, and then, with r²SCAN, the best at each charge that the defect held. A relaxation stops, often at its first step in the second functional, once it is predicted to gain under 4 meV more in the first or 8 meV in the second, and that gain is counted. One that runs out of steps may have up to 50 meV left. The size correction (after Kumagai and Oba) uses a static permittivity of 17.3.", "VASP then relaxed the perfect cell and five of the defect's structures in HSE06, on the same lattice. The perfect cell's atoms moved by up to 0.02 Å, which gained 0.21 eV, and the defect's structures were given the same moves beforehand. The valence-band top is the perfect cell's highest level, moved by r²SCAN's step from its k-point to the true top. The gap of 5.64 eV is HSE06's by our DFT code on r²SCAN's structure, plus the 0.13 eV by which relaxing widened it at the cell's k-point.", "With r²SCAN, VASP also relaxed the states that are stable or nearly so in a larger supercell, of 256 atoms whose images lie 14.5 Å apart, and corrected them likewise. That changed their energies by +0.22 eV at +4, +0.11 eV at +3, +0.10 eV at +2, +0.01 eV at +1 and 0.00 eV at 0. HSE06 wasn't run in that cell, and its energies at those charges are given the same changes. A still larger cell might move a level by up to as much again, either way.", "Its levels in HSE06 aren't settled, since not every run finished soundly.", "Counting from the valence-band top, the study from r²SCAN's energies, in HSE06's gap of 5.51 eV on r²SCAN's structure, has (+4/+3) at 0.27 eV; (+3/+2) at 1.10 eV; (+2/+1) at 2.30 eV; (+1/0) at 3.60 eV.", "These further numbers aren't settled. By HSE06's own states, at +3, +2, +1 and 0, (+3/+2) lies 0.70 eV above the valence-band top, (+2/+1) lies 1.62 eV above the valence-band top and (+1/0) lies 1.58 eV below the conduction-band bottom."]}, "run_times": {"this_property": ["Our DFT code, r²SCAN single point (32 atoms, 32 k-points): 11 s on 4 vCPUs (AMD EPYC).", "Our DFT code, HSE06 single point with band energies (32 atoms, 3×3×3 k-mesh, bands at 3 k-points): 59 s on 16 vCPUs (AMD EPYC).", "Our DFT code, r²SCAN single point with band energies (32 atoms, 4×4×4 k-mesh, bands at 4 k-points): 7 s on 4 vCPUs (AMD EPYC).", "Our DFT code, r²SCAN DFPT Γ-point phonons, permittivity and Born charges with their ground state (32 atoms, 32 k-points, further k-points of its own for the field's response): 29 s on 16 vCPUs (AMD EPYC).", "pydefect, finite-size charge corrections, 45 runs: 2 to 4 s each on 4 vCPUs (AMD EPYC), summing to 1.9 min.", "Its runs, timed or not, include those on the perfect crystal, and the semilocal search for the defect's structures."]}}